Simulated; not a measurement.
{"formula": "Ta6O13(TeO3)2", "space_group": "P6_3/m", "property": "point defect", "of": {"defect": "Tm on Te's site"}, "method": {"name": "HSE06 supercell at one k-point, with the atoms held where r²SCAN+rVV10 left them after a search in PBEsol, and corrected for its size, with the 4f electrons of Tm held in the core, as many as Tm³⁺ has", "program": "VASP 6.6.1, with our DFT code for the band gap and the permittivities, and pydefect 0.10.1 for the correction", "known_error": "This sort of defect wasn't checked systematically, but donors' levels deeper than 0.1 eV were 0.3 eV from measured ones on average, and anion vacancies' 0.5 eV; any level at which the 4f shell of Tm gains or loses an electron is missing, and so is any charge that needs one."}, "notes": ["Charges from +3 to −1 were calculated, in a supercell of 162 atoms whose images lie 10.8 Å apart. There, at one mean-value k-point, away from Γ, VASP relaxed 15 defect structures with PBEsol, and then, with r²SCAN+rVV10, the best at each charge that the defect held. A relaxation stops, often at its first step in the second functional, once it is predicted to gain under 4 meV more in the first or 8 meV in the second, and that gain is counted. One that runs out of steps may have up to 50 meV left. The size correction (after Kumagai and Oba) uses a static permittivity of 25 to 31 by axis.", "The 4f electrons of Tm are held in the core, so any band edge, level or trapping that they would bring is left out.", "This Tm has no valence electron left to give once the defect's charge is −1, so at +1 and +3 the further holes are on the host's atoms. Only the nearest neighbours are listed, so longer bonds may be left out.", "In such a compound of Ta, HSE06's gap may be too wide as well as too narrow, and the levels' depths err with it.", "The remaining notes are on the crystal's structure and ground state.", "In a wide-gap oxide of Ti, V, Nb, Ta, Mo or W, the gap in r²SCAN+rVV10 is typically 0 to 15% below the measured edge of absorption, by our tests."], "caution": "Some of these results are doubtful; see the notes after them.", "values": {"host_band_gap_eV": 4.33, "stable_charges": [3, 1, -1], "transition_levels": [{"charges": "+3/+1", "above_valence_band_eV": 1.14, "below_conduction_band_eV": 3.19}, {"charges": "+1/-1", "above_valence_band_eV": 2.1, "below_conduction_band_eV": 2.23}]}, "structure": {"cell": {"a": 6.228, "c": 20.575}, "sites": [["Ta", "12i", 0.0015, 0.3615, 0.1588], ["Te", "4f", "1/3", "2/3", 0.5123], ["O", "4f", "1/3", "2/3", 0.1384], ["O", "4f", "1/3", "2/3", 0.6672], ["O", "6h", 0.036, 0.415, 0.25], ["O", "12i", 0.0007, 0.7536, 0.1567], ["O", "12i", 0.057, 0.6324, 0.561]], "relaxed_in": "r²SCAN+rVV10", "starting_structure": "a guess, made by putting other elements into another crystal's structure, and relaxing or resizing it with learned potentials"}, "ground_state": {"method": "r²SCAN+rVV10", "program": "our DFT code", "energy_above_hull_meV_per_atom": 0, "magnetic_order": "none"}, "notes_on_the_results": {"notes": ["VASP then ran HSE06 on six of the defect's structures and on the perfect cell, with the atoms held. Those are the states that were stable in r²SCAN or might become so, and the hybrid hasn't tested any other charge. The valence-band top is the perfect cell's highest level, moved by r²SCAN's step from its k-point to the true top, and the gap of 4.3 eV is HSE06's by our DFT code. These values leave out spin–orbit coupling, which narrows the ground state's gap by 0.05 eV.", "As the Fermi level rises through the gap, the defect's charge goes from +3 to +1, then −1. (+3/+1) lies 1.14 eV above the valence-band top and 3.19 eV below the conduction-band bottom. It takes more than one electron at once (negative U), and there the charge +2 lies 0.56 eV higher. (+1/−1) lies 2.10 eV above the valence-band top and 2.23 eV below the conduction-band bottom. It takes more than one electron at once (negative U), and there the charge 0 lies 0.84 eV higher.", "Counting from the valence-band top, the study from r²SCAN+rVV10's energies, in the same gap, has (+3/+1) at 1.22 eV; (+1/−1) at 2.06 eV.", "At a charge of −1, it has 7 O at 2.17 to 2.60 Å, where Te had 3 O at 1.91 Å, and lies 0.4 Å off the site. At a charge of +1, it has 7 O at 2.25 to 2.46 Å, where Te had 3 O at 1.91 Å, and lies 0.4 Å off the site. At a charge of +3, it has 8 O at 2.32 to 2.61 Å, where Te had 3 O at 1.91 Å, and lies 0.3 Å off the site, and 3 O atoms have moved 0.7 to 0.9 Å towards the defect's site.", "At a charge of +3, HSE06 leaves a force of 0.9 eV/Å, net of any in the perfect cell, on an atom, so that state might gain up to some tenths of an eV by relaxing."]}, "run_times": {"this_property": ["Our DFT code, r²SCAN single point, 2 runs (54 atoms): 13 s (32 k-points) and 17 s (72 k-points) on 16 vCPUs.", "Our DFT code, r²SCAN single point with band energies, 4 runs (54 atoms): from 15 s (50 k-points, bands at 4 k-points) to 25 s (32 k-points, bands at 25 k-points) on 16 vCPUs (AMD EPYC), summing to 86 s.", "Our DFT code, HSE06 single point with band energies (54 atoms, 9 k-points, bands at 3 k-points): 2.7 min on 32 vCPUs (AMD EPYC).", "Our DFT code, r²SCAN DFPT Γ-point phonons, permittivity and Born charges with their ground state (54 atoms, 32 k-points, further k-points of its own for the field's response): 5.2 min on 16 vCPUs (AMD EPYC).", "pydefect, finite-size charge corrections, 25 runs: 2 to 9 s each on 4 vCPUs, summing to 79 s.", "Its runs, timed or not, include those on the perfect crystal, and the semilocal search for the defect's structures."]}}